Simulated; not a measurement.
{"formula": "Li2AlB5O10", "space_group": "P2_1/c", "property": "relaxed structure and formation energy", "method": {"name": "r²SCAN", "program": "dft", "known_error": "On oxides and halides in our tests, it missed measured formation enthalpies by 0.07 eV per atom and volumes by 1% on average. Its competing phases and elements may have used any of our builds. Put on one zero, their energies agreed within 0.13 meV per atom in nine of ten, but about one magnetic run in fifty ended in another state."}, "notes": ["A learned potential took the relaxation's first steps, and DFT finished it. No distortion of lower symmetry was looked for, except any that an order of spins or orbitals brings, so the crystal may be unstable against one.", "The hull is built from a list of measured and predicted phases of these elements, in the same method. Most of those were relaxed by a learned potential and then loosely by DFT, which in a few left the potential's cell as it was.", "A label such as Li1 counts that element's sites, in the structure's order.", "The formation energy is relative to bcc Li, fcc Al, α-rhombohedral B and O₂ molecules.", "Our list of phases has no other structure of this formula, so none was compared.", "The gap in r²SCAN is typically 20 to 30% too narrow, by our tests."], "structure": {"cell": {"a": 7.058, "b": 14.925, "c": 7.055, "beta": 90.71}, "sites": [["Li", "4e", 0.1015, 0.1718, 0.498], ["Li", "4e", 0.3016, 0.5711, 0.5864], ["Al", "4e", 0.1488, 0.1244, 0.0376], ["B", "4e", 0.2008, 0.0287, 0.4022], ["B", "4e", 0.2108, 0.7207, 0.52], ["B", "4e", 0.2416, 0, 0.7361], ["B", "4e", 0.3199, 0.6199, 0.0067], ["B", "4e", 0.4552, 0.2463, 0.4996], ["O", "4e", 0.081, 0.6544, 0.5318], ["O", "4e", 0.1492, 0.092, 0.2749], ["O", "4e", 0.1633, 0.0518, 0.5907], ["O", "4e", 0.1682, 0.6912, 0.9927], ["O", "4e", 0.2399, 0.0312, 0.9176], ["O", "4e", 0.2735, 0.2248, 0.0122], ["O", "4e", 0.2812, 0.5512, 0.8587], ["O", "4e", 0.3175, 0.5804, 0.1954], ["O", "4e", 0.3994, 0.6934, 0.5404], ["O", "4e", 0.4964, 0.159, 0.5267]], "relaxed_in": "r²SCAN", "before_relaxation": {"source": "a measured one from the Crystallography Open Database", "space_group": "P2_1/c", "cell": {"a": 7.04, "b": 14.94, "c": 7.043, "beta": 90.7}, "sites": [["Li", "4e", 0.1033, 0.172, 0.4995], ["Li", "4e", 0.3063, 0.5708, 0.5854], ["Al", "4e", 0.1497, 0.1242, 0.0373], ["B", "4e", 0.2015, 0.028, 0.4012], ["B", "4e", 0.2098, 0.7209, 0.5205], ["B", "4e", 0.2432, 0.0002, 0.7354], ["B", "4e", 0.3208, 0.6202, 0.0074], ["B", "4e", 0.4556, 0.2468, 0.5002], ["O", "4e", 0.0795, 0.6549, 0.532], ["O", "4e", 0.1495, 0.0909, 0.2734], ["O", "4e", 0.1637, 0.0514, 0.5897], ["O", "4e", 0.168, 0.6912, 0.9946], ["O", "4e", 0.2428, 0.032, 0.917], ["O", "4e", 0.274, 0.2242, 0.0135], ["O", "4e", 0.2824, 0.5517, 0.8582], ["O", "4e", 0.3194, 0.5801, 0.1963], ["O", "4e", 0.3987, 0.6932, 0.5396], ["O", "4e", 0.4956, 0.1595, 0.5263]]}}, "values": {"formation_energy_eV_per_atom": -2.688, "energy_above_hull_meV_per_atom": 9, "cohesive_energy_eV_per_atom": 6.36, "band_gap_eV": 6.3, "gap_is_direct": false, "least_direct_gap_eV": 6.33, "density_g_per_cm3": 2.28, "volume_Å3_per_atom": 10.32, "magnetic_order": "none", "dimensions_of_bonding": 3, "is_polar": false, "nearest_neighbours_Å": {"B–O": 1.35, "Al–O": 1.74, "Li–O": 1.93}, "neighbours": {"Li1 and Li2": "4 O at 1.93 to 2.03 Å [LiO₄, with angles of 71 to 133°]", "Al": "4 O (1 at 1.74 and 3 at 1.75 Å) [AlO₄ tetrahedron, angles 103 to 116°]", "B1, B2, B3 and B5": "3 O at 1.35 to 1.40 Å", "B4": "4 O at 1.44 to 1.51 Å", "O1, O2, O5 and O6": "1 B at 1.35 to 1.36 Å, 1 Al at 1.74 to 1.75 Å (B–O–Al 137 to 146°) and 1 Li at 1.96 to 2.03 Å", "O3, O4, O7 and O9": "2 B at 1.36 to 1.51 Å (119 to 121° apart) and 1 Li at 1.93 to 1.98 Å", "O8 and O10": "2 B at 1.35 to 1.46 Å (124° apart)"}, "shortest_distances_of_other_pairs_Å": {"Li–Al": 3.07, "Li–Li": 3.73}, "lowest_mixture_of_other_formulas": [{"formula": "Li3B7O12", "space_group": "P-1", "share_of_atoms": 0.801, "formation_energy_eV_per_atom": -2.594, "structure_is_from": "the Materials Project"}, {"formula": "Al8O5(BO4)(BO3)3", "space_group": "C2/m", "share_of_atoms": 0.172, "formation_energy_eV_per_atom": -3.087}, {"formula": "LiAl5O8", "space_group": "P4_332", "share_of_atoms": 0.027, "formation_energy_eV_per_atom": -3.235, "structure_is_from": "the Materials Project"}], "energy_above_that_mixture_meV_per_atom": 9}, "measured": ["Measured at 295 K: a = 7.040 Å, b = 14.940 Å, c = 7.043 Å and β = 90.70° (He et al., Acta Crystallographica C, 2001; COD 2012178). The relaxed volume is 0.3% larger. In the measured cell, the relaxed fractional coordinates put every atom within 0.04 Å of its measured place.", "Measured: volume 10.29 Å³/atom (295 K, diffraction)."], "notes_on_the_results": {"notes": ["Through its 4 O, each Li shares an edge with 1 B, and corners with 2 Al and 4 B. Through its 4 O, Al shares corners with 4 Li and 4 B. Through their 3 O, B1 and B2 each share an edge with 1 Li, and corners with 1 Li, 1 Al and 2 B (B–O–B 119 to 121°). Through their 3 O, B3 and B5 each share corners with 2 Li, 1 Al and 2 B (B–O–B 119 to 124°). Through its 4 O, B4 shares corners with 2 Li and 4 B (B–O–B 121 to 124°).", "The relaxed crystal is itself among the listed phases, one from the Materials Project, and the Materials Project or the COD lists a sample in its space group.", "No moments survive from a start with parallel spins.", "The band gap is indirect, from the zone-boundary point k = (0.5, 0, 0) to Γ. The least direct gap lies at Γ. Here k is in the reciprocal axes of the conventional cell."]}, "run_times": {"relaxation_and_ground_state": ["The learned potential PET-MAD, first guess at the structure, which DFT may not use (72 atoms): 28 s on 4 vCPUs (AMD EPYC).", "r²SCAN single point, 2 runs (72 atoms): 19 s (60 k-points) and 24 s (16 k-points, spin-polarised) on 16 vCPUs (AMD EPYC).", "r²SCAN relaxation (72 atoms, 16 k-points, 5 steps): 21 s on 16 vCPUs (AMD EPYC).", "r²SCAN single point with band energies, 2 runs (72 atoms, 16 k-points): 21 s (bands at 20 k-points) and 30 s (bands at 47 k-points) on 16 vCPUs (AMD EPYC).", "Together these used 33 vCPU-minutes."]}}